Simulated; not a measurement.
{"formula": "CePtCd", "space_group": "P-62m", "property": "magnetic moments under pressure", "method": {"name": "r²SCAN, from cells of slightly less and more volume with the shape and atoms relaxed, at 0 K", "program": "dft", "known_error": "In our tests of r²SCAN on three strongly magnetic metals, the net moment's fall with pressure was within 12% of the measured one in two of them, but three times too small in YFe₂, and in 29 crystals whose d ln m/d ln V was 1 or more, another meta-GGA found no magnetic order in half, and typically differed by a factor of two in the rest."}, "notes": ["The values leave out spin–orbit coupling.", "The remaining notes are on the crystal's structure and ground state.", "r²SCAN leaves the 4f electron of trivalent Ce at the Fermi level, which can make an insulator a metal. A partly filled 4f shell has several states in r²SCAN, and a calculation can end in one that is up to 0.1 eV per atom above the lowest.", "r²SCAN can give a metal moments that are too large, or that the real one lacks, and can choose the wrong order."], "caution": "Some of these results are doubtful; see the notes after them.", "structure": {"cell": {"a": 7.679, "c": 4.069}, "sites": [["Ce", "3f", 0.4088, 0, 0], ["Pt", "1a", 0, 0, 0], ["Pt", "2d", "1/3", "2/3", 0.5], ["Cd", "3g", 0.7518, 0, 0.5]], "relaxed_in": "r²SCAN", "starting_structure": "a calculated one from the Materials Project"}, "values": {"log_moment_slope_with_log_volume": 0.92, "hydrostatic_bulk_modulus_GPa": 85.9}, "ground_state": {"method": "r²SCAN", "program": "dft", "energy_above_hull_meV_per_atom": 0, "magnetic_order": "ferromagnetic", "kind_of_order_is_decided_in_this_method": false}, "notes_on_the_results": {"notes": ["With 2% less and more volume (steps of 0.02 in ln V), and the shape and atoms relaxed, in the same magnetic order, the pressure changes by +1.80 and −1.64 GPa, which is a bulk modulus of 85.9 GPa. Each 1% of volume changes a by 0.31% and c by 0.37%.", "The integral of the spin density's size, which is 0.40 μB per atom, changes by −1.87% when squeezed and by +1.79% when stretched, so d ln m/d ln V is 0.92. The net moment changes by −0.021 and +0.020 μB per formula unit.", "Its elastic constants didn't settle whether the structure is mechanically stable, and these results are for it with its symmetry kept.", "The remaining notes are on the crystal's structure and ground state.", "The magnetic order is undecided, since the lowest states are too close to rank with confidence."]}, "run_times": {"this_property": ["r²SCAN relaxation in a fixed cell, with its SCF unconverged, 7 runs (18 atoms, 224 k-points, spin-polarised): 21 to 25 min each on 16 vCPUs (AMD EPYC), summing to 2.8 h.", "r²SCAN relaxation in a fixed cell, 7 runs (18 atoms, 224 k-points, spin-polarised): from 54 min (1 step) to 1.8 h (4 steps) on 32 vCPUs, summing to 9.5 h.", "Together these used 349 vCPU-hours."]}}